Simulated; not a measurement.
{"formula": "Pb2V2O5(SeO3)2", "space_group": "P-1", "property": "an insulator's gap by GW with its levels iterated, and r²SCAN's screening held", "method": {"name": "evGW₀, starting from the crystal as relaxed in r²SCAN", "program": "VASP 6.6.1; our DFT code", "as_run": ["evGW₀, by VASP on top of our DFT code's G₀W₀, on the structure that r²SCAN relaxed in our DFT code, without spin–orbit coupling or phonons. The levels in G are iterated, while the orbitals and the screening stay r²SCAN's."], "by_quantity": ["band gap, least direct gap: evGW₀"], "in_general": "The quasiparticle levels are put back into the Green's function until they reproduce themselves, while the orbitals and the screening stay r²SCAN's. That suits s and p semiconductors, and fails where r²SCAN's bands are poor. Spin–orbit coupling and phonons are left out. On nine simple solids it missed measured gaps, with phonons' effect removed, by 0.1 eV on average and 0.4 at worst. Those tests extrapolated the basis, where this calculation takes our DFT code's correction for it, and their errors needn't hold where compact d or f levels form a band edge. Our DFT code calculates the first step and VASP the further cycles. Our own scripts extrapolate the first step in k-points, apply our DFT code's correction for the incomplete basis, add the cycles' change, and interpolate onto denser bands."}, "notes": ["evGW₀, by VASP on top of our DFT code's G₀W₀, on the structure that r²SCAN relaxed in our DFT code, without spin–orbit coupling or phonons. The levels in G are iterated, while the orbitals and the screening stay r²SCAN's."], "caution": "Some of these results are doubtful; see the notes after them.", "values": {"band_gap_by_evGW₀_in_eV": 4.54, "least_direct_gap_by_evGW₀_in_eV": 4.57}, "structure": {"cell": {"a": 6.864, "b": 7.191, "c": 9.865, "alpha": 96.62, "beta": 93.55, "gamma": 95.54}, "sites": [["Pb", "2i", 0.1308, 0.4494, 0.2516], ["Pb", "2i", 0.1761, 0.1435, 0.8937], ["V", "2i", 0.333, 0.9433, 0.2474], ["V", "2i", 0.3403, 0.8387, 0.5507], ["Se", "2i", 0.3347, 0.661, 0.9525], ["Se", "2i", 0.3407, 0.4032, 0.5993], ["O", "2i", 0.119, 0.75, 0.9224], ["O", "2i", 0.1204, 0.7327, 0.532], ["O", "2i", 0.1345, 0.7827, 0.2253], ["O", "2i", 0.23, 0.3945, 0.7458], ["O", "2i", 0.2575, 0.1216, 0.1764], ["O", "2i", 0.2659, 0.471, 0.0364], ["O", "2i", 0.3328, 0.0226, 0.4328], ["O", "2i", 0.3666, 0.9745, 0.7078], ["O", "2i", 0.4472, 0.7008, 0.3709], ["O", "2i", 0.4512, 0.819, 0.0893], ["O", "2i", 0.4609, 0.6306, 0.6261]], "relaxed_in": "r²SCAN", "starting_structure": "a measured one from the Crystallography Open Database"}, "notes_on_the_results": {"notes": ["Band gap by evGW₀: 4.54 eV, indirect, from a point near k = (0.32, 0.12, −0.44) to the zone-boundary point k = (0.5, −0.5, 0.5). The least direct gap is 4.57 eV, at a point near k = (0.45, 0.34, −0.57). Other k-points, in another valley or along a flat band, lie so near an edge in energy that whether the gap is direct is too close to tell. Taken at face value, the valence band is 0.02 eV lower at a point near k = (0.4, −0.5, 0.25) than at a point near k = (0.32, 0.12, −0.44), and the conduction band is 0.02 eV higher at the zone-boundary point k = (0, 0.5, −0.5) than at the zone-boundary point k = (0.5, −0.5, 0.5). Here k is in the reciprocal axes of the conventional cell.", "Between the two edge states r²SCAN gives a gap of 2.66 eV, one step of GW from it gives 4.04 and evGW₀ gives 4.54.", "One step keeps only the share Z of the correction, 0.76 at the top and 0.72 at the bottom.", "Convergence: the first step is our DFT code's, extrapolated in its k-mesh, and with that program's own correction for its incomplete basis, which VASP's cycles lack. What the cycles add to it is VASP's, on 4 k-points with the screening cut off at 100 eV. The numerical error is about ±0.28 eV, its largest part from the first step. That error's share from the basis isn't measured for this crystal, but is taken as 40% of G₀W₀'s correction for it, and at least 0.25 eV, with more for the cycles.", "The compact d levels of V converge very slowly with the basis in GW, so where they form a band edge, the gap rests on our DFT code's correction for that basis, and may be off by a few tenths of an eV. But its accuracy isn't established for V, where the error may be larger. Spin–orbit coupling changes r²SCAN's gap by under 0.02 eV, which isn't included."], "on_the_method": {"caveats": ["The compact d levels of V converge very slowly with the basis in GW, so where they form a band edge, the gap rests on our DFT code's correction for that basis, and may be off by a few tenths of an eV. But its accuracy isn't established for V, where the error may be larger.", "The numerical error is about ±0.28 eV, its largest part from the first step. That error's share from the basis isn't measured for this crystal, but is taken as 40% of G₀W₀'s correction for it, and at least 0.25 eV, with more for the cycles."], "uncertainty_of_the_calculation": {"band gap": "0.28 eV"}}}, "run_times": {"this_calculation": ["Our DFT code, G₀W₀@r²SCAN quasiparticle energies with their ground state (34 atoms, 6 k-points, 1,242 bands, 100 eV screening cutoff): 31 s on 16 vCPUs (AMD EPYC).", "Our DFT code, G₀W₀@r²SCAN quasiparticle energies with their ground state (34 atoms, 16 k-points, 1,242 bands, 100 eV screening cutoff): 64 s on 60 vCPUs (AMD EPYC).", "Our DFT code, G₀W₀@r²SCAN quasiparticle energies without the basis correction, with their ground state (34 atoms, 16 k-points, 1,242 bands, 100 eV screening cutoff): 90 s on 16 vCPUs (Intel Xeon).", "Our DFT code, G₀W₀@r²SCAN quasiparticle energies with the basis correction, with their ground state (34 atoms, 16 k-points, 809 bands, 100 eV screening cutoff): 85 s on 16 vCPUs (Intel Xeon).", "Our DFT code, r²SCAN single point with band energies, 2 runs (34 atoms, 24 k-points): 9 s (bands at 5 k-points) and 18 s (bands at 6 k-points) on 16 vCPUs (AMD EPYC).", "Our DFT code, r²SCAN+SOC single point with band energies (34 atoms, 24 k-points, with a search for the band edges over many further k-points): 1.7 min on 16 vCPUs (Intel Xeon)."]}}